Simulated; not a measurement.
{"what": "The passage of one Ru atom through graphene with no defect, at 4% biaxial tension.", "series": ["Metals through graphene with no defect, at 4% biaxial tension (the metal changes)", "Ru through graphene with no defect, under biaxial tension (the strain changes)"], "method": "Plane-wave PAW DFT in our DFT code, with a smooth cutoff about 450 eV, Gaussian smearing of 0.05 eV, a dipole correction and a search for lower electronic states at each minimum and top. Structures, and every value that names no other method, are from r²SCAN+rVV10 on a shifted 2×2 k-mesh, at its own lattice constant. The values of HSE06+rVV10, rev-vdW-DF2, RPBE are single points at those structures, and not their own minima or saddles. HSE06's rVV10 has our DFT code's own fitted damping. RPBE has no dispersion. Each value under energies includes the change that r²SCAN+rVV10 gave on a shifted 4×4 k-mesh. The periodic cell is neutral, with one guest, and the sheet free-standing, with no substrate, metal film or field. Energies are static, with no zero-point or thermal terms, and with collinear spin and no spin–orbit coupling.", "search": "The learned potential PET-MAD-S 1.6 proposed the structures: it dropped the atom on up to ten spots of each face (or of one, where they're alike) and put it at 16 random places in the sheet, all within 2.3 Å of the cell's middle, and relaxed 9 ways through, of which 2 had their minima relaxed in DFT. The minima and tops given here were then relaxed in r²SCAN+rVV10, with every atom free and the cell fixed, the tops by a climbing elastic band. The atom was also dropped on any of the usual sites that those lacked in r²SCAN+rVV10 itself. The path is the lowest over all those hops, which may be joined through copies by symmetry. Hops that looked far lower than the highest weren't climbed. No path was tried on which the atom stays behind in place of one of the sheet's, so a lower route may exist.", "lab_check": "The barriers are unchecked, as we found no measured one for a metal's passage through a known opening. Against related measurements, mostly on supported sheets or bulk crystals, r²SCAN+rVV10 missed two of our marks. Taking a top under the free atom's energy plus 0.3 eV as passable, it gave 4 of 5 reported outcomes (3 of them inferred with DFT's help), but not the only one that was blocked, Au at bilayer silica. For K on graphene it gave a binding 46% (0.46 eV) stronger, and a height just over 7% lower, than those on graphite, against marks of 25% and 7%. It met our marks on 6 bond lengths in graphene's holes (1.2% off on average; 4 are EXAFS fits of N-doped carbon powders) and on adatoms' sites and magnetism (5 of 6 right, but not Co's site).", "known_errors": "The search can miss a lower path or minimum. A second one, with other random starts and twice the effort, moved 5 of 58 random cases' barriers by over 0.1 eV: one down by 0.4 eV (53%), and four up by 8 to 14%. Another learned potential led DFT to a barrier over 0.1 eV lower in 2 of 27 (by 4 to 5%), and to such a deeper minimum in 1 of 28 (by 7% of its binding). Cells about twice as large moved 10 barriers by 0.05 eV on average (1.5% of their mean, but 45% of the smallest), and their binding energies by up to 7%, though the cases that depend most on the k-mesh weren't among them. In 4 cases VASP, on the same structures, differed by up to 0.02 eV in the barrier (at most 8%) and up to 0.13 eV in the binding energy (29% of that one).", "definitions": "A minimum counts if the guest has pulled none of the sheet's atoms from its place, or else only where no other was found. A landing is the lowest such one that an atom dropped from that side relaxed into, which can lie within the sheet, or at which the proposed paths stopped at over 0.5 Å from the middle on that side, if the way from there has the same top. A barrier is the path's top over that landing, so it leaves out the energy to get away again afterwards. The binding energy is the free atom's and the empty sheet's, less that of the deepest minimum that counts, which needn't lie on the path. A height is over the sheet's middle plane, as that lies about the atom. The solid metal is hcp Ru.", "empty_sheet": {"cell": "C72", "unstrained_lattice_constant_A": 2.455, "faces_are_alike": true, "widest_straight_channel_radius_to_the_nuclei_A": 1.47, "buckling_A": 0.0, "cell_moment_muB": {"r²SCAN+rVV10": 0.0, "HSE06+rVV10": 0.0, "rev-vdW-DF2": 0.0, "RPBE": 0.0}, "work_function_of_the_upper_face_eV": 4.6}, "free_atom_moment_muB": {"r²SCAN+rVV10": 4.0, "HSE06+rVV10": 4.0, "rev-vdW-DF2": 4.0, "RPBE": 4.0}, "outcome": "In r²SCAN+rVV10 the cell's moment is 2 μB at the upper landing and 0 at the top, so the barrier assumes that the spin changes freely on the way.", "energies": {"barrier_from_above_eV": {"r²SCAN+rVV10": 6.37, "HSE06+rVV10": 6.68, "rev-vdW-DF2": 6.26, "RPBE": 6.85}, "binding_energy_eV": {"r²SCAN+rVV10": 1.96, "HSE06+rVV10": 1.87, "rev-vdW-DF2": 2.31, "RPBE": 1.43}, "top_over_the_free_atom_eV": {"r²SCAN+rVV10": 4.41, "HSE06+rVV10": 4.8, "rev-vdW-DF2": 3.94, "RPBE": 5.42}, "deepest_minimum_over_the_solid_metal_eV": {"r²SCAN+rVV10": 4.72}, "top_over_the_solid_metal_eV": {"r²SCAN+rVV10": 11.08}}, "agreement": {"barrier_from_above": "The 4 functionals span 0.59 eV (9% of r²SCAN+rVV10's value), and agree on the sign.", "binding_energy": "The 4 functionals span 0.88 eV (45% of r²SCAN+rVV10's value), and agree on the sign.", "top_over_the_free_atom": "The 4 functionals span 1.48 eV (34% of r²SCAN+rVV10's value), and agree on the sign."}, "rates": {"about": "log₁₀ of the passages a second of an atom at the upper landing, by Arrhenius's law with an assumed, and not calculated, attempt frequency of 10¹³ per second. It leaves out getting away on the far side, and the atom's leaving by easier ways.", "at_100_C": {"r²SCAN+rVV10": -73.0, "HSE06+rVV10": -77.2, "rev-vdW-DF2": -71.5, "RPBE": -79.5, "spread_in_decades": 8.0}, "at_400_C": {"r²SCAN+rVV10": -34.7, "HSE06+rVV10": -37.0, "rev-vdW-DF2": -33.9, "RPBE": -38.3, "spread_in_decades": 4.4}}, "landing_from_above": {"height_A": 1.67, "nearest_neighbours_A": {"C": [2.24, 2.24, 2.24, 2.24, 2.24, 2.24]}, "guest_hirshfeld_moment_muB": 1.72, "guest_bader_charge_e": 0.52, "largest_move_of_a_sheet_atom_A": 0.03, "cell_moment_muB": {"r²SCAN+rVV10": 2.0, "HSE06+rVV10": 2.0, "rev-vdW-DF2": 2.0, "RPBE": 2.0}, "work_function_of_the_upper_face_eV": 4.15}, "top_of_the_path": {"height_A": 0.0, "nearest_neighbours_A": {"C": [1.92, 1.92, 1.95, 1.95, 1.95, 1.95]}, "guest_hirshfeld_moment_muB": 0.0, "guest_bader_charge_e": 0.85, "sheet_bonds_opened": ["C–C from 1.47 to 2.46 Å", "C–C from 1.47 to 2.46 Å", "C–C from 1.47 to 2.71 Å"], "largest_move_of_a_sheet_atom_A": 0.83, "cell_moment_muB": {"r²SCAN+rVV10": 0.0, "HSE06+rVV10": 0.0, "rev-vdW-DF2": 0.0, "RPBE": 0.0}, "work_function_of_the_upper_face_eV": 4.69, "energy_of_bending_the_sheet_alone_eV": 12.43}, "path": {"about": "From above to below, in r²SCAN+rVV10, without the finer mesh. Energies count from the landing from above, and the images' include the smearing's entropy.", "steps": [{"minimum_eV": 0.0, "height_A": 1.67, "nearest_neighbours_A": {"C": [2.24, 2.24, 2.24, 2.24, 2.24, 2.24]}}, {"hop": "a copy of another by symmetry", "top_eV": 3.84, "images_height_A": [1.67, 1.71, 1.6, 1.34, 1.07], "images_eV": [0.0, 0.13, 1.86, 3.84, 3.44], "images_cell_moment_muB": [2.0, 2.0, 2.0, 0.0, 0.0]}, {"minimum_eV": 3.44, "height_A": 1.07, "nearest_neighbours_A": {"C": [1.93, 1.93, 1.93, 1.93, 2.3, 2.3]}}, {"hop": "climbed", "top_eV": 6.37, "images_height_A": [1.07, 1.52, 1.1, 1.06, 0.0, -1.07], "images_eV": [3.44, 2.89, 3.53, 3.61, 6.38, 3.46], "images_cell_moment_muB": [0, 0, 0, 0, 0, 0], "its_dips_relaxed": [{"minimum_eV": 0.0, "height_A": 1.66, "nearest_neighbours_A": {"C": [2.24, 2.24, 2.24, 2.24, 2.24, 2.24]}}]}, {"minimum_eV": 3.44, "height_A": -1.07, "nearest_neighbours_A": {"C": [1.93, 1.93, 1.93, 1.93, 2.3, 2.3]}}, {"hop": "climbed", "top_eV": 3.84, "images_height_A": [-1.07, -1.34, -1.6, -1.71, -1.67], "images_eV": [3.44, 3.84, 1.86, 0.13, 0.0], "images_cell_moment_muB": [0.0, 0.0, 2.0, 2.0, 2.0]}, {"minimum_eV": 0.0, "height_A": -1.67, "nearest_neighbours_A": {"C": [2.24, 2.24, 2.24, 2.24, 2.24, 2.24]}}], "higher_paths_tops_eV": [6.65]}, "structures": {"about": "Cartesian positions in Å, from r²SCAN+rVV10, of the guest and of 24 of the sheet's atoms about its way.", "cell": [[15.318, 0.0, 0.0], [-7.659, 13.265, 0.0], [0.0, 0.0, 14.0]], "empty": ["C 0.00 1.47 0.00", "C 1.28 0.74 0.00", "C -1.28 3.68 0.00", "C 0.00 2.95 0.00", "C 2.55 -2.95 0.00", "C 1.28 -0.74 0.00", "C 2.55 -1.47 0.00", "C 2.55 1.47 0.00", "C 3.83 0.74 0.00", "C 1.28 3.68 0.00", "C 2.55 2.95 0.00", "C 3.83 -0.74 0.00", "C -3.83 0.74 0.00", "C -2.55 -2.95 0.00", "C -1.28 -3.68 0.00", "C -3.83 -0.74 0.00", "C -2.55 -1.47 0.00", "C -2.55 1.47 0.00", "C -1.28 0.74 0.00", "C -2.55 2.95 0.00", "C 0.00 -2.95 0.00", "C 1.28 -3.68 0.00", "C -1.28 -0.74 0.00", "C 0.00 -1.47 0.00"], "landing_from_above": ["Ru 0.00 0.00 1.65", "C 0.00 1.49 -0.02", "C 1.29 0.75 -0.02", "C -1.28 3.70 0.00", "C 0.00 2.97 0.00", "C 2.56 -2.95 0.00", "C 1.29 -0.75 -0.02", "C 2.58 -1.49 0.00", "C 2.58 1.49 0.00", "C 3.84 0.74 0.00", "C 1.28 3.70 0.00", "C 2.56 2.95 0.00", "C 3.84 -0.74 0.00", "C -3.84 0.74 0.00", "C -2.56 -2.95 0.00", "C -1.28 -3.70 0.00", "C -3.84 -0.74 0.00", "C -2.58 -1.49 0.00", "C -2.58 1.49 0.00", "C -1.29 0.75 -0.02", "C -2.56 2.95 0.00", "C 0.00 -2.97 0.00", "C 1.28 -3.70 0.00", "C -1.29 -0.75 -0.02", "C 0.00 -1.49 -0.02"], "top_of_the_path": ["Ru -0.05 -0.09 0.00", "C 0.30 1.83 -0.10", "C 1.43 1.17 0.09", "C -1.29 3.75 0.06", "C 0.05 3.16 -0.01", "C 2.65 -3.08 -0.21", "C 1.44 -1.18 -0.62", "C 2.71 -1.63 -0.32", "C 2.71 1.62 0.00", "C 3.89 0.76 -0.07", "C 1.36 3.84 0.01", "C 2.65 3.09 -0.01", "C 3.88 -0.76 -0.14", "C -3.99 0.75 0.22", "C -2.60 -2.98 0.08", "C -1.29 -3.74 -0.07", "C -4.00 -0.75 0.22", "C -2.77 -1.55 0.35", "C -2.77 1.53 0.32", "C -1.75 0.66 0.62", "C -2.60 2.98 0.14", "C 0.05 -3.17 -0.34", "C 1.34 -3.84 -0.22", "C -1.75 -0.68 0.68", "C 0.28 -1.86 -0.67"]}, "run_times": ["relaxation with r²SCAN+rVV10 in our DFT code (2 atoms): 4 s on 8 vCPUs (AMD EPYC).", "starting structures, relaxed by the learned potential PET-MAD-S 1.6 (72 atoms): 54 s on 4 vCPUs (AMD EPYC).", "r²SCAN+rVV10 relaxations in our DFT code, with searches for lower electronic states, 8 runs (72 to 73 atoms): 68 to 491 s each on 16 vCPUs (AMD EPYC, Intel Xeon).", "a search for resting places and paths, by the learned potential PET-MAD-S 1.6 (73 atoms): 1,893 s on 8 vCPUs (AMD EPYC).", "r²SCAN+rVV10 climbing elastic band in our DFT code, with a search for lower electronic states at its top, 3 runs (73 atoms): 865 to 3,259 s each on 16 vCPUs (AMD EPYC, Intel Xeon).", "single points in our DFT code, with searches for lower electronic states, by r²SCAN+rVV10, rev-vdW-DF2, RPBE, 4 runs (1 to 73 atoms): 30 to 1,033 s each on 16 vCPUs (AMD EPYC, Intel Xeon).", "HSE06+rVV10 single point in our DFT code, started from r²SCAN+rVV10's, with searches for lower electronic states, 4 runs (1 to 73 atoms): 19 to 32 s each on one H200.", "single points in our DFT code, with searches for lower electronic states, by r²SCAN+rVV10 (72 atoms): 167 s on 16 vCPUs (Intel Xeon).", "r²SCAN+rVV10 relaxation of the solid metal in our DFT code (2 atoms): 10 s on 8 vCPUs (AMD EPYC)."]}